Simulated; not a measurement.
{"fragment": "CH3C(CH)CH3", "formula": "C4H7", "face": "γ-TiAl(110)", "about": "Part of a network of reactions for the thermal atomic layer deposition of TiAl on itself. The slab was cut from the crystal at rev-vdW-DF2's lattice (a = 2.808, c = 4.064 Å), and is 8.4 Å thick, with its lowest 57% of atoms held and Al outermost. Its indices are those of the usual four-atom cell, whose a is √2 times that one. In rev-vdW-DF2 it had the lowest surface energy, by only 1 to 3%, of 8 endings of 5 low-index faces that aren't polar, each in its smallest cell, at chemical potentials midway between those of the film's equilibria with its two neighbouring solids. In rev-vdW-DF2's tests of this slab with Cl, CO and an adatom, a finer k-mesh than the energies' moved an energy of adsorption by up to 0.02 eV (1.3%), a wider cell (where the site was the same) by 0.02 eV (1.4%), and more held layers by 0.09 eV (6.0%), where the percentages are of those energies' mean size. The film is taken to be this form of the crystal, though it may grow in another, or be amorphous. The clean slab has no moment in rev-vdW-DF2, but r²SCAN+rVV10 has a magnetic state that is 5 meV an atom lower, which isn't used.", "method": "Plane-wave PAW DFT. rev-vdW-DF2 made the structures and vibrations, from starts that learned potentials proposed, and r²SCAN+rVV10, optB88-vdW and RPBE are single points on those structures. optB88-vdW is close kin to rev-vdW-DF2, so their agreement shows little, and RPBE has no dispersion, so it binds large fragments too weakly. A star marks what is adsorbed. Each fragment is alone in its cell on a clean face, where a film that grows is crowded and rough. Energies are electronic, with no zero-point energy unless they say so. The slab is Al48Ti36, with its lowest 48 atoms held, in a cell of 1.37 nm² by 25 Å, with a dipole correction. Its k-mesh is 2×2 shifted for structures and 3×3 for energies, which are extrapolated from a Gaussian smearing of 0.2 eV. Each energy had a search for lower electronic states. rev-vdW-DF2's also tested for a magnet, and the other methods have spin only where it found one. Free molecules and solids were relaxed in rev-vdW-DF2 too, in cells and meshes of their own, and each method has one cutoff for them and the slab. Atoms count as bonded within 1.22 times the sum of their covalent radii plus 0.1 Å, and hollows of different stacking aren't told apart. Wavenumbers are with the slab held still, so by the reduced mass the stretch of a bond to one of its atoms is too low, by up to about half where that atom is much the lighter.", "search": "The learned potential PET-MAD relaxed 112 starts, which were made by docking it at random sites. It then tried 64 changes to the lowest. Another learned potential relaxed 144 more starts. DFT relaxed 4 of the proposed structures.", "known_errors": ["Against 9 binding energies of H, O and small molecules on Ru, Rh and Ir, derived from measurements, the mean absolute error was 0.33 eV (29% of the mean size) in rev-vdW-DF2, 0.49 (43%) in r²SCAN+rVV10, 0.33 (29%) in optB88-vdW and 0.29 (25%) in RPBE. In rev-vdW-DF2, all of them were too strong. RPBE's error is mostly that of NH₃ and two alkanes, which it binds too weakly or not at all. In rev-vdW-DF2, 7 differences between them of over 0.2 eV (0.61 on average) were 25% off, and 100% had the right sign. So rev-vdW-DF2 missed our pass mark (0.2 eV and 25%, with differences under 50% off and 85% right in sign). Trends between faces are barely tested. No measured case had a halogen, a precursor or a large ligand, or was on Mo or a compound.", "A random 75 early fragments were searched again, about three times as hard and from another seed. In rev-vdW-DF2 that found a state over 0.1 eV lower (3% of a mean formation energy) in 6 of them, by at most 0.8 eV. The larger ones among them had had about 50 to 65 starts on PET-MAD, where later ones have 112."], "formation_energy_eV": {"reaction": "4 CH4(g) → CH3C(CH)CH3* + 4.5 H2(g)", "rev-vdW-DF2": 3.01, "r²SCAN+rVV10": 3.42, "optB88-vdW": 3.0, "RPBE": 4.39, "range": "1.39 eV, 40% of their mean size (0.42 eV without RPBE)", "signs": "agree"}, "in_rev-vdW-DF2": {"bonded": "C to 2 Al and 2 Ti; H to 1 Ti; C to 1 Al", "bonds_to_the_slab_Å": {"C1–Al(s)": [2.17, 2.24], "C1–Ti(s)": [2.22, 2.26], "H2–Ti(s)": [1.87], "C3–Al(s)": [2.13]}, "own_bonds_Å": {"C1–H2": 1.17, "C1–C3": 1.5, "C3–C4": 1.51, "C3–C8": 1.52}, "bader_charge_e": -1.78, "bader_charges_e": {"C1": -1.27, "C3": -0.38, "C4": 0.01, "C8": 0.02}, "work_function_eV": {"clean": 4.29, "with_it": 4.09}, "d_band_centre_of_the_bonded_atoms_when_clean_eV": 1.13, "largest_move_of_a_slab_atom_Å": 0.37, "wavenumbers_cm-1": "99 118 135 203 221 237 246 377 404 475 490 655 761 920 959 965 1033 1135 1202 1340 1358 1406 1417 1427 1437 1548 2206 2863 2872 2927 2938 2988 2992", "poses_and_their_eV_above_it_on_the_structures_mesh": [["C to 2 Al and 2 Ti; H to 1 Ti; C to 1 Al", 0.0], ["C to 2 Al and 1 Ti; H to 1 Ti; C to 1 Al", 0.29], ["C to 2 Al", 0.36]], "structure_Å": "C1 0.00 0.00 0.52; H2 0.12 1.16 0.57; C3 -0.67 -0.20 1.84; C4 -0.48 -1.50 2.59; H5 0.52 -1.51 3.08; H6 -0.50 -2.38 1.93; H7 -1.24 -1.62 3.38; C8 -0.62 0.98 2.80; H9 -0.81 1.95 2.31; H10 -1.35 0.86 3.61; H11 0.38 1.05 3.27; Ti(s) 0.06 -1.42 -1.24; Ti(s) 0.01 1.28 -1.29; Al(s) 2.19 -0.14 0.09; Al(s) -2.16 -0.14 0.31"}, "run_times": ["a search for a fragment's poses with the learned potential PET-MAD (95 atoms): 672 s on 16 vCPUs (AMD EPYC).", "relaxations with a learned potential, and not DFT (95 atoms): 30 s on one shared H100.", "rev-vdW-DF2 relaxation of a slab, 5 runs (84 to 95 atoms): 24 to 194 s each on 16 vCPUs (AMD EPYC).", "rev-vdW-DF2 single point on a slab, with a search for lower electronic states, 3 runs (84 to 95 atoms): 22 to 322 s each on 16 vCPUs (AMD EPYC).", "r²SCAN+rVV10 single point on a slab, with a search for lower electronic states, 2 runs (84 to 95 atoms): 85 to 243 s each on 16 vCPUs (AMD EPYC, Intel Xeon).", "optB88-vdW single point on a slab, with a search for lower electronic states, 2 runs (84 to 95 atoms): 35 to 52 s each on 16 vCPUs (AMD EPYC).", "RPBE single point on a slab, with a search for lower electronic states, 2 runs (84 to 95 atoms): 26 to 36 s each on 16 vCPUs (AMD EPYC).", "rev-vdW-DF2 force constants of an adsorbate by finite differences in the DFT code, 2 runs (95 atoms): 523 to 563 s each on 16 vCPUs (AMD EPYC)."]}